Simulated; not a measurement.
{"material": "amorphous Si₅₇H₄₃ at 2.143 g/cm³", "family": "covalent amorphous films", "design": {"base": "Si", "second": "H", "second_percent": 43, "third": null, "third_percent": 0, "fourth": null, "fourth_percent": 0, "packing": 103}, "nominal_atomic_percent": {"H": 43.0, "Si": 57.0}, "method": "One cell of this glass, which learned potentials quenched from the melt and DFT then relaxed. One cell's values scatter about the glass's. Springs hindered gas molecules from forming while it was hot, and where there is Si they also hinder any O from bonding to C or H. The density is an input. So fast a quench leaves far more dangling bonds than a real film has, and the composition may really crystallise or unmix. VASP then calculated the cells in r²SCAN+rVV10 at one k-point, without spin. A cell counts as relaxed if no force is over 0.15 eV/Å. A learned potential proposes how the ions follow a strain or a field, and directions in which it slides are pinned. That can leave one cell's modulus a fifth too high. The moduli are Voigt's averages, an upper bound. Neighbours are counted within 0.4 Å of the sum of their covalent radii but not across four-membered rings, and their means are over the atoms other than hydrogen. The mean bond length averages each kind of bond's median, and leaves out bonds to hydrogen. The formation energy is from the elements' crystals and molecules, whose runs had their own cutoff and k-meshes, with no correction. The electrons' responses are plain r²SCAN's. The spectrum is of independent electrons on a finer mesh, with the empty bands raised by HSE06's shift. The index is at 633 nm, from ε∞ in a finite field, with that spectrum's dispersion. A defect's absorption can pull a cell's index below √ε∞.", "check_against_measurements": {"summary": "Against measurements on deposited films, at their measured densities, this method's mean error, and its root-mean-square error in a change, were: Young's modulus 15% high and 31% (9 cases, and 4 with no value); index 31% high and 76% (10 cases, and 7 with no value); dielectric constant κ 4% low and 23% (13 cases, and 1 with no value). Over amorphous materials of all sorts, they were 1% high and 2% for 50 bond lengths, and 1% high and 13% for 53 coordination numbers. The index did no better than predicting no change. No formation energy or thermal conductivity was compared.", "properties": {"Young's modulus": {"bar": "missed, with an error in a change of 31%, against a bar of 22% and 143% for predicting no change", "least_change_taken_as_resolved": "37%"}, "dielectric constant κ": {"bar": "missed, with an error in a change of 23%, against a bar of 15% and 40% for predicting no change", "least_change_taken_as_resolved": "27%"}, "mean bond length": {"bar": "missed, with an error in a change of 2.7% among films, against a bar of 2% and 22% for predicting no change", "least_change_taken_as_resolved": "4%"}, "mean coordination number": {"bar": "missed, with an error in a change of 13% (15% among films), against a bar of 10% and 69% for predicting no change", "least_change_taken_as_resolved": "17%"}}, "failed": {"refractive index": "an error in a change of 76%, against a bar of 3.5% and 18% for predicting no change"}}, "atoms_in_the_cell": {"H": 62, "Si": 82}, "density_g_per_cm3": 2.143, "youngs_modulus_gpa": 76.688, "mean_coordination": 4.012, "mean_bond_length_angstrom": 2.307, "formation_energy_ev_per_atom": 0.227, "pressure_gpa": 7.404, "bulk_modulus_gpa": 60.671, "shear_modulus_gpa": 29.739, "hse06_gap_between_levels_at_gamma_ev": 0.329, "failures": ["It gave no response to a field. Its gap in r²SCAN is under 0.25 eV, which is too narrow for a finite field."], "structure_from_the_learned_potential": {"cubic_cell_side_angstrom": 12.238, "positions_angstrom": {"H": [[0.684, 7.118, 1.331], [8.57, 5.062, 3.46], [1.91, 8.724, 1.163], [12.232, 11.606, 2.918], [9.556, 8.089, 7.896], [5.584, 1.85, 4.688], [5.805, 12.087, 4.47], [8.114, 9.886, 7.025], [5.947, 10.703, 6.368], [10.508, 5.125, 5.023], [10.933, 11.799, 0.741], [6.382, 6.439, 6.803], [8.984, 12.035, 12.156], [7.41, 8.803, 2.435], [11.263, 10.745, 5.685], [10.096, 0.158, 5.806], [10.505, 7.224, 5.933], [5.46, 7.441, 4.364], [8.039, 0.181, 8.085], [0.163, 12.188, 5.61], [10.939, 6.894, 3.773], [6.25, 0.793, 6.728], [11.875, 4.663, 10.185], [2.229, 4.175, 4.032], [7.125, 8.366, 5.583], [6.59, 0.167, 1.551], [10.426, 9.884, 7.305], [3.798, 7.608, 0.338], [9.034, 8.22, 4.327], [10.528, 4.771, 2.33], [2.282, 5.446, 0.773], [0.774, 0.348, 7.813], [1.081, 5.805, 2.656], [4.176, 6.587, 6.486], [11.662, 8.088, 7.837], [7.12, 4.654, 7.704], [2.066, 11.836, 6.173], [6.021, 7.771, 1.303], [4.228, 8.501, 10.636], [6.505, 10.741, 8.603], [8.904, 3.344, 1.706], [7.06, 6.739, 2.866], [3.157, 4.994, 2.087], [7.568, 0.836, 3.188], [9.219, 10.136, 5.47], [8.254, 7.127, 9.637], [10.22, 2.795, 3.743], [6.917, 2.462, 2.693], [7.464, 1.758, 0.759], [6.307, 8.49, 7.751], [8.203, 1.638, 5.045], [8.412, 3.99, 5.151], [5.483, 5.906, 0.759], [7.321, 5.341, 9.652], [0.655, 9.44, 2.369], [3.175, 10.401, 5.191], [4.714, 9.439, 7.665], [7.796, 11.907, 5.975], [5.858, 7.182, 9.747], [4.842, 9.062, 5.924], [1.559, 7.935, 3.596], [6.973, 9.718, 4.537]], "Si": [[1.959, 11.788, 0.54], [12.208, 2.935, 6.483], [5.521, 0.487, 0.585], [8.851, 2.265, 0.692], [10.04, 0.536, 1.691], [4.092, 5.536, 7.537], [3.347, 0.026, 6.749], [9.94, 5.137, 8.153], [0.548, 11.492, 8.797], [4.415, 8.466, 4.654], [4.879, 6.079, 9.622], [1.13, 0.335, 10.755], [7.185, 9.463, 11.694], [1.943, 4.798, 11.734], [6.471, 4.831, 0.394], [3.82, 5.958, 2.981], [11.819, 7.516, 10.612], [1.783, 9.594, 8.477], [11.6, 7.146, 0.663], [0.559, 8.392, 6.927], [0.429, 2.83, 1.836], [5.938, 3.424, 2.137], [1.797, 5.389, 8.233], [11.948, 4.839, 5.217], [10.507, 5.158, 0.892], [8.724, 5.274, 10.136], [11.867, 5.751, 9.16], [1.248, 9.655, 0.219], [6.737, 3.224, 7.53], [8.137, 11.485, 11.064], [8.343, 2.768, 5.976], [8.138, 8.087, 1.02], [9.452, 6.972, 6.933], [4.38, 2.715, 4.823], [8.835, 3.05, 10.752], [1.262, 3.1, 8.389], [0.833, 10.474, 3.402], [10.436, 9.281, 10.341], [2.991, 11.128, 3.894], [11.92, 9.556, 5.141], [10.708, 10.631, 8.533], [4.533, 9.829, 2.678], [5.355, 4.626, 3.949], [0.022, 2.28, 10.281], [1.648, 8.491, 10.467], [4.511, 3.346, 7.01], [4.623, 11.528, 9.981], [4.088, 10.949, 0.602], [8.483, 5.953, 0.11], [0.424, 1.259, 4.99], [2.212, 1.419, 1.928], [9.107, 12.107, 9.071], [7.367, 5.769, 3.956], [7.436, 6.968, 5.904], [3.225, 1.124, 10.254], [3.178, 1.872, 8.108], [10.24, 8.783, 1.626], [2.525, 7.171, 4.437], [10.186, 1.85, 9.407], [8.384, 11.847, 3.017], [6.347, 0.58, 10.672], [11.191, 1.765, 3.25], [2.652, 6.43, 10.225], [3.545, 3.11, 11.439], [10.123, 2.937, 7.391], [3.809, 10.493, 8.125], [6.829, 2.592, 9.745], [12.097, 3.779, 12.057], [6.823, 10.113, 3.113], [4.949, 9.638, 11.237], [5.504, 12.036, 5.923], [11.208, 10.183, 0.129], [0.948, 4.499, 3.326], [4.213, 2.251, 1.198], [8.3, 8.586, 9.931], [4.55, 7.679, 1.614], [2.631, 1.201, 4.161], [9.016, 11.567, 5.222], [10.443, 8.288, 3.873], [5.441, 4.136, 10.691], [7.252, 9.547, 8.158], [1.209, 6.35, 6.161]]}}, "structure_relaxed_by_dft": {"cubic_cell_side_angstrom": 12.238, "positions_angstrom": {"H": [[0.67, 7.084, 1.388], [8.507, 4.961, 3.445], [1.927, 8.656, 1.088], [12.157, 11.625, 2.93], [9.566, 8.097, 7.869], [5.578, 1.81, 4.664], [5.744, 12.042, 4.477], [8.129, 9.854, 6.971], [5.954, 10.67, 6.357], [10.54, 5.148, 5.044], [10.807, 12.031, 1.008], [6.441, 6.435, 6.846], [8.876, 12.093, 0.024], [7.487, 8.884, 2.446], [11.26, 10.75, 5.597], [10.112, 0.153, 5.832], [10.54, 7.248, 5.882], [5.462, 7.545, 4.378], [8.082, 0.189, 8.168], [0.14, 12.185, 5.59], [11.027, 6.957, 3.628], [6.216, 0.768, 6.765], [11.795, 4.554, 10.19], [2.258, 4.131, 3.992], [7.175, 8.324, 5.548], [6.684, 0.143, 1.483], [10.397, 9.947, 7.181], [3.854, 7.666, 0.459], [9.062, 8.194, 4.187], [10.524, 4.741, 2.331], [2.348, 5.398, 0.771], [0.817, 0.355, 7.878], [1.077, 5.771, 2.605], [4.266, 6.448, 6.358], [11.663, 8.131, 7.817], [7.155, 4.639, 7.694], [1.964, 11.885, 6.276], [6.188, 7.781, 1.363], [4.217, 8.484, 10.677], [6.567, 10.744, 8.587], [8.785, 3.488, 1.647], [7.03, 6.702, 2.879], [3.187, 5.063, 2.045], [7.309, 0.928, 3.366], [9.213, 10.134, 5.406], [8.174, 7.117, 9.569], [10.298, 3.015, 3.838], [6.919, 2.572, 2.668], [7.384, 1.864, 0.658], [6.322, 8.484, 7.758], [8.214, 1.598, 5.05], [8.411, 3.979, 5.145], [5.449, 5.984, 0.632], [7.326, 5.302, 9.627], [0.656, 9.456, 2.288], [3.011, 10.397, 5.263], [4.767, 9.4, 7.729], [7.828, 11.893, 6.143], [5.902, 7.167, 9.77], [4.73, 9.063, 6.033], [1.494, 7.926, 3.651], [7.01, 9.69, 4.6]], "Si": [[2.002, 11.729, 0.562], [12.229, 2.933, 6.497], [5.577, 0.484, 0.557], [8.788, 2.34, 0.714], [9.877, 0.647, 1.864], [4.149, 5.499, 7.5], [3.315, 12.235, 6.752], [9.975, 5.141, 8.14], [0.548, 11.453, 8.804], [4.381, 8.526, 4.709], [4.926, 6.061, 9.598], [0.852, 0.181, 10.892], [7.192, 9.443, 11.649], [1.979, 4.747, 11.733], [6.437, 4.873, 0.364], [3.833, 6.013, 2.977], [11.89, 7.485, 10.636], [1.805, 9.573, 8.422], [11.604, 7.153, 0.685], [0.542, 8.419, 6.87], [0.421, 2.785, 1.823], [5.884, 3.488, 2.138], [1.82, 5.345, 8.247], [11.982, 4.831, 5.201], [10.515, 5.16, 0.899], [8.735, 5.261, 10.115], [11.885, 5.701, 9.221], [1.245, 9.585, 0.152], [6.77, 3.204, 7.546], [8.167, 11.476, 11.108], [8.339, 2.748, 5.959], [8.18, 8.096, 0.974], [9.507, 6.98, 6.899], [4.379, 2.675, 4.878], [8.902, 3.041, 10.749], [1.285, 3.065, 8.402], [0.814, 10.496, 3.325], [10.481, 9.206, 10.274], [2.95, 11.136, 3.949], [11.902, 9.548, 5.054], [10.719, 10.574, 8.467], [4.563, 9.908, 2.757], [5.292, 4.631, 3.994], [0.048, 2.245, 10.299], [1.723, 8.452, 10.402], [4.518, 3.263, 7.085], [4.567, 11.534, 9.982], [4.149, 10.932, 0.652], [8.51, 5.965, 0.085], [0.403, 1.272, 4.989], [2.224, 1.389, 1.913], [9.171, 12.073, 9.123], [7.336, 5.719, 3.956], [7.474, 6.929, 5.901], [3.02, 0.993, 10.34], [3.191, 1.785, 8.196], [10.305, 8.928, 1.42], [2.523, 7.189, 4.447], [10.225, 1.839, 9.386], [8.194, 11.993, 3.155], [6.343, 0.528, 10.62], [11.136, 1.89, 3.313], [2.702, 6.367, 10.208], [3.537, 3.029, 11.392], [10.125, 2.938, 7.376], [3.841, 10.468, 8.111], [6.888, 2.554, 9.75], [12.108, 3.783, 12.051], [6.839, 10.109, 3.184], [4.949, 9.638, 11.24], [5.482, 12.004, 5.942], [11.275, 10.431, 12.112], [0.973, 4.475, 3.301], [4.228, 2.233, 1.178], [8.326, 8.565, 9.897], [4.684, 7.749, 1.699], [2.603, 1.213, 4.159], [8.985, 11.584, 5.285], [10.458, 8.34, 3.684], [5.448, 4.08, 10.657], [7.292, 9.54, 8.127], [1.221, 6.349, 6.182]]}}, "run_times": ["melt and quenches on learned NEPs in LAMMPS, and an anneal on PET-MAD-S 1.6, 6 runs (144 to 145 atoms): 6,146 to 6,542 s each on 4 vCPUs (AMD EPYC).", "r²SCAN+rVV10 relaxation in VASP, 6 runs (144 to 145 atoms): 300 to 966 s each on 16 vCPUs (AMD EPYC, Intel Xeon).", "r²SCAN response to a field in VASP, with no result, 2 runs: 35 to 64 s each on 16 vCPUs (AMD EPYC, Intel Xeon).", "r²SCAN+rVV10 elastic constants in VASP, 6 runs (144 to 145 atoms): 503 to 1,052 s each on 16 vCPUs (AMD EPYC, Intel Xeon).", "HSE06 levels in VASP, 4 runs (144 atoms): 67 to 96 s each on 16 vCPUs (AMD EPYC).", "r²SCAN optical spectrum in VASP, 4 runs (144 atoms): 235 to 437 s each on 16 vCPUs (AMD EPYC, Intel Xeon).", "r²SCAN response to a field in VASP, 2 runs (144 atoms): 421 to 1,117 s each on 16 vCPUs (AMD EPYC, Intel Xeon).", "r²SCAN+rVV10 force constants in VASP, 2 runs (144 atoms): 391 to 628 s each on 16 vCPUs (AMD EPYC, Intel Xeon)."]}